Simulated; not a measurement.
{"molecule": "ZrOF", "what": "How fluorooxozirconium ionises, takes up an electron and breaks into ions, in the gas", "formula": "FOZr", "about": "Each species is calculated as one molecule in vacuum, in its lowest form found. Molecules are chosen to fill series, and some have never been made.", "series": ["The ions of MOF, in the gas", "The ions of Zr(O)X, in the gas", "The ions of ZrOFₙ, in the gas", "Ions by the loss of O from MOF, in the gas", "Ions by the loss of O from Zr(O)X, in the gas", "Ions by the loss of O from ZrOFₙ, in the gas", "Ions by the loss of F from MOF, in the gas", "Ions by the loss of X from Zr(O)X, in the gas"], "method": {"program": "PySCF 2.15.1, with density fitting. Our own code converges most of its orbitals, by direct minimisation, moves the atoms, and does some of its sums in a faster order.", "structures": "Relaxed in ωB97X-D3(BJ) and def2-TZVP (def2-SVP on C and H past 12 atoms), with core potentials beyond Kr, and with diffuse s and p functions for an anion. Differences of its forces gave the harmonic vibrations. Hirshfeld's charges and spins rest on spherical, spin-restricted Hartree–Fock atoms in their ground configurations, with fractional fillings.", "search": "A neutral's shapes, conformers and spins were searched with the learned potential OrbMol-v2, and then with DFT. Each ion was relaxed in its likely spins, first in def2-SVP, from the neutral's structure, from forms that the potential proposed and, with up to 8 atoms, from stretched and bent ones. It's the lowest form that any start reached, even if its bonds changed. Other isomers weren't searched for, and may lie lower.", "energies": "Differences of single points on those structures, with all electrons and scalar relativity (X2C), in x2c-TZVPPall with diffuse s, p and d functions (on H, x2c-TZVPall with a diffuse s). Each electronic state is the lowest found in ωB97X-D3(BJ), and the other methods start from it. Open shells are unrestricted, and so is a singlet where that was found to lower it. The main method is ωB97M-V, whose VV10 term is added after convergence, and B2GP-PLYP is a double hybrid. Each species has the spin that is lowest in ωB97M-V, unless all three other functionals put another lower. PBE0, and r²SCAN more so, tend to spread a hole or an extra electron too widely, which makes such ions too stable. An anion counts only if it holds its electron, in ωB97M-V and at its own structure, since the energy of one that doesn't depends on the basis.", "CCSD(T)": "On BHandHLYP's determinant of the same state, in x2c-QZVPPall with diffuse s to f functions (on H, x2c-TZVPPall with diffuse s and p). The empty orbitals are cut to the natural ones with fillings over about 10⁻⁴, and MP2 adds the rest. The valence is correlated, with the outer core of groups 1 to 12 and the filled d shell of groups 13 and 14. It isn't extrapolated to a complete basis.", "shared_terms": "Every method's value includes the same spin–orbit shift, from two-component X2C with Boettger's screening, in a split-valence basis, with 30% exact and 70% non-collinear Slater exchange, whose spin part is scaled where a transition metal's spin would otherwise change. In tests that scaling itself lowered a state by up to 0.14 eV (2% of an ionisation energy), and which states had it isn't recorded. The shift can also miss much of a degenerate level's lowering, which matters most in small radicals of heavy metals. Adiabatic values and thresholds are for 0 K, with the same unscaled zero-point energies. Vertical ones have none. An affinity is positive where the anion lies below the neutral.", "neutrals_whose_search_was_refined_in_PBE0-D3(BJ)_in_dft": ["ZrF"]}, "checks_against_measurements": ["On 24 measured vertical ionisation energies of transition metals' compounds (d⁰ and d¹⁰ halides and oxides, metallocenes and two carbonyls), ωB97M-V is off by a mean of 0.22 eV (2.3%), which passes the limit of 5% that was set beforehand, as do its trends. It had no case like this one, so this counts as unchecked.", "On 23 measured adiabatic ionisation energies of transition metals' compounds (small oxides, carbonyls, Cp compounds and three monofluorides), ωB97M-V is off by a mean of 0.22 eV (2.9%), which passes the limit of 5% that was set beforehand, as do its trends. It had no case like this one, so this counts as unchecked.", "On 36 measured adiabatic electron affinities of transition metals' compounds (mostly oxides and carbonyls, with only two halides), ωB97M-V is off by a mean of 0.20 eV (9.8%), which passes the limit of 12% that was set beforehand, as do its trends. It had no case like this one, so this counts as unchecked.", "On 14 measured vertical detachment energies (two thirds of them of metal halides' closed-shell anions), ωB97M-V is off by a mean of 0.13 eV (2.7%), but that is too few to judge. It gave no value for 1 more. Its mean signed error is -2.0%, and its largest is 0.22 eV. Its differences between related molecules are 17% off, and 5 of the 5 that are clearly not zero have the right sign. The other methods' mean errors are PBE0-D3(BJ) 11.1% on 14, r²SCAN-D4 15.0% on 14, B2GP-PLYP-D3(BJ) 5.4% on 14, CCSD(T) 1.2% on 14.", "On 16 measured thresholds of dissociative ionisation (of halomethanes, three hydrides and three carbonyls), ωB97M-V is off by a mean of 0.25 eV (2.1%), which passes the limit of 3% that was set beforehand, as do its trends. It had no case like this one, so this counts as unchecked.", "Vertical affinities and the other thresholds have no check of their own."], "check_of_the_search": "120 of these molecules, of up to 25 atoms, were drawn at random and calculated again from other starts, with twice the search. Of 63 main-group ones, 59 kept their ionisation energies and adiabatic affinity within 0.05 eV (about 0.5% of an ionisation energy), and in 1 a value changed by over 0.2 eV or only one search found the ion. Of 57 with a transition metal, 54 kept their ionisation energies and adiabatic affinity within 0.05 eV (about 0.5% of an ionisation energy), and in none a value changed by over 0.2 eV or only one search found the ion.", "check_in_a_second_code": "Psi4 1.11 repeated ωB97M-V's single points for 56 small molecules drawn at random, from its own first guess and with no search for the electronic state. Of 99 adiabatic ionisation energies and affinities, 88 agree within 0.02 eV (about 0.2% of an ionisation energy, or 1% of an affinity), and 9 differ by over 0.1 eV. In 8 of those Psi4's total energies are the higher, as they would be if it stopped in a higher state. The median difference is 0.3 meV. ", "doubts": ["Some of these results are doubtful; see the notes after them."], "ionisation": {"vertical_ionisation_energy": {"eV": {"ωB97M-V": 7.2, "PBE0-D3(BJ)": 7.31, "r²SCAN-D4": 7.26, "B2GP-PLYP-D3(BJ)": 7.19, "CCSD(T)": 7.2}, "agreement": "They agree on its sign, and span 0.12 eV (2% of ωB97M-V's).", "of_which_eV": {"spin–orbit": 0.0}}, "adiabatic_ionisation_energy": {"eV": {"ωB97M-V": 7.1, "PBE0-D3(BJ)": 7.21, "r²SCAN-D4": 7.19, "B2GP-PLYP-D3(BJ)": 7.17, "CCSD(T)": 7.16}, "agreement": "They agree on its sign, and span 0.11 eV (2% of ωB97M-V's).", "of_which_eV": {"zero-point": 0.01, "spin–orbit": 0.0}}, "the_ion's_relaxation_from_the_neutral's_structure_in_ωB97M-V_eV": -0.11, "the_orbital_that_is_emptied_in_ωB97M-V": {"percent_on": {"Zr 5s": 61, "Zr 4d": 28, "beyond the free atoms' filled and partly filled shells": 9}, "rms_radius_Å": 1.9, "without_that_electron_it_is_a": "singlet"}}, "attachment": {"vertical_electron_affinity": {"eV": {"ωB97M-V": 1.44, "PBE0-D3(BJ)": 1.31, "r²SCAN-D4": 1.15, "B2GP-PLYP-D3(BJ)": 1.38, "CCSD(T)": 1.64}, "agreement": "They agree on its sign, and span 0.49 eV (34% of ωB97M-V's).", "of_which_eV": {"spin–orbit": 0.0}}, "adiabatic_electron_affinity": {"eV": {"ωB97M-V": 1.48, "PBE0-D3(BJ)": 1.33, "r²SCAN-D4": 1.34, "B2GP-PLYP-D3(BJ)": 1.45, "CCSD(T)": 1.7}, "agreement": "They agree on its sign, and span 0.37 eV (25% of ωB97M-V's).", "of_which_eV": {"zero-point": 0.01, "spin–orbit": 0.01}}, "anion's_vertical_detachment_energy": {"eV": {"ωB97M-V": 1.52, "PBE0-D3(BJ)": 1.38, "r²SCAN-D4": 1.37, "B2GP-PLYP-D3(BJ)": 1.46, "CCSD(T)": 1.72}, "agreement": "They agree on its sign, and span 0.35 eV (23% of ωB97M-V's).", "of_which_eV": {"spin–orbit": 0.01}}, "the_ion's_relaxation_from_the_neutral's_structure_in_ωB97M-V_eV": -0.03, "the_extra_electron's_orbital_in_the_relaxed_anion_in_ωB97M-V": {"percent_on": {"Zr 5s": 70, "Zr 4d": 16, "beyond the free atoms' filled and partly filled shells": 12}, "rms_radius_Å": 2.3, "without_that_electron_it_is_a": "doublet"}}, "breaking": {"a_threshold_is": "The least energy that an electron has to bring, for two parts at rest in their lowest forms. An ion can appear later than that, since no barrier or rate of breaking is calculated, and attachment happens only at the molecule's resonances, which aren't calculated either. A negative threshold means that the step gives out energy. To break a bond into neutrals or an ion pair, an electron usually has to excite the molecule first, which can take several eV more than the energy given. Only the breaks that are listed were calculated, and another, such as one within a ligand or the loss of H2 or HX, may need less.", "breaks": [{"parts": [{"species": "ZrF", "name": "zirconium monofluoride", "spins": {"ZrF": "doublet", "ZrF⁺": "triplet", "ZrF⁻": "triplet"}, "in_ωB97M-V_eV": {"adiabatic ionisation energy": 6.77, "adiabatic electron affinity": 0.78}}, {"species": "O", "name": "oxygen atom", "spins": {"O": "triplet", "O⁺": "quartet", "O⁻": "doublet"}, "in_ωB97M-V_eV": {"adiabatic ionisation energy": 13.79, "adiabatic electron affinity": 1.47}}], "thresholds": [{"bond dissociation energy at 0 K": "ZrOF → ZrF + O", "eV": {"ωB97M-V": 7.52, "PBE0-D3(BJ)": 7.75, "r²SCAN-D4": 7.87, "B2GP-PLYP-D3(BJ)": 7.84, "CCSD(T)": 7.65}, "agreement": "They agree on its sign, and span 0.35 eV (5% of ωB97M-V's).", "of_which_eV": {"zero-point": -0.07, "spin–orbit": -0.04}}, {"dissociative ionisation": "e⁻ + ZrOF → ZrF⁺ + O + 2 e⁻", "eV": {"ωB97M-V": 14.29, "PBE0-D3(BJ)": 14.3, "r²SCAN-D4": 14.52, "B2GP-PLYP-D3(BJ)": 14.54, "CCSD(T)": 14.55}, "agreement": "They agree on its sign, and span 0.26 eV (2% of ωB97M-V's).", "of_which_eV": {"zero-point": -0.07, "spin–orbit": -0.01}, "dissociation_energy_of_ZrOF⁺_into_these_in_ωB97M-V_eV": 7.19}, {"dissociative ionisation": "e⁻ + ZrOF → ZrF + O⁺ + 2 e⁻", "eV": {"ωB97M-V": 21.31, "PBE0-D3(BJ)": 21.58, "r²SCAN-D4": 21.56, "B2GP-PLYP-D3(BJ)": 21.49, "CCSD(T)": 21.16}, "agreement": "They agree on its sign, and span 0.42 eV (2% of ωB97M-V's).", "of_which_eV": {"zero-point": -0.07, "spin–orbit": -0.04}, "dissociation_energy_of_ZrOF⁺_into_these_in_ωB97M-V_eV": 14.21}, {"dissociative attachment": "e⁻ + ZrOF → ZrF⁻ + O", "eV": {"ωB97M-V": 6.74, "PBE0-D3(BJ)": 6.76, "r²SCAN-D4": 7.02, "B2GP-PLYP-D3(BJ)": 7.13, "CCSD(T)": 6.88}, "agreement": "They agree on its sign, and span 0.39 eV (6% of ωB97M-V's).", "of_which_eV": {"zero-point": -0.08, "spin–orbit": -0.01}, "dissociation_energy_of_ZrOF⁻_into_these_in_ωB97M-V_eV": 8.22}, {"dissociative attachment": "e⁻ + ZrOF → ZrF + O⁻", "eV": {"ωB97M-V": 6.05, "PBE0-D3(BJ)": 6.38, "r²SCAN-D4": 6.38, "B2GP-PLYP-D3(BJ)": 6.47, "CCSD(T)": 6.26}, "agreement": "They agree on its sign, and span 0.42 eV (7% of ωB97M-V's).", "of_which_eV": {"zero-point": -0.07, "spin–orbit": -0.04}, "dissociation_energy_of_ZrOF⁻_into_these_in_ωB97M-V_eV": 7.53}, {"ion pair": "e⁻ + ZrOF → ZrF⁺ + O⁻ + e⁻", "eV": {"ωB97M-V": 12.82, "PBE0-D3(BJ)": 12.94, "r²SCAN-D4": 13.03, "B2GP-PLYP-D3(BJ)": 13.17, "CCSD(T)": 13.16}, "agreement": "They agree on its sign, and span 0.35 eV (3% of ωB97M-V's).", "of_which_eV": {"zero-point": -0.07, "spin–orbit": -0.01}}]}, {"parts": [{"species": "ZrO", "name": "zirconium monoxide", "spins": {"ZrO": "singlet", "ZrO⁺": "doublet", "ZrO⁻": "doublet"}, "in_ωB97M-V_eV": {"adiabatic ionisation energy": 6.68, "adiabatic electron affinity": 1.12}}, {"species": "F", "name": "fluorine atom", "spins": {"F": "doublet", "F⁺": "triplet", "F⁻": "singlet"}, "in_ωB97M-V_eV": {"adiabatic ionisation energy": 17.43, "adiabatic electron affinity": 3.34}}], "thresholds": [{"bond dissociation energy at 0 K": "ZrOF → ZrO + F", "eV": {"ωB97M-V": 6.28, "PBE0-D3(BJ)": 6.27, "r²SCAN-D4": 6.41, "B2GP-PLYP-D3(BJ)": 6.31, "CCSD(T)": 6.25}, "agreement": "They agree on its sign, and span 0.16 eV (3% of ωB97M-V's).", "of_which_eV": {"zero-point": -0.05, "spin–orbit": -0.01}}, {"dissociative ionisation": "e⁻ + ZrOF → ZrO⁺ + F + 2 e⁻", "eV": {"ωB97M-V": 12.96, "PBE0-D3(BJ)": 12.98, "r²SCAN-D4": 13.18, "B2GP-PLYP-D3(BJ)": 13.07, "CCSD(T)": 13.14}, "agreement": "They agree on its sign, and span 0.22 eV (2% of ωB97M-V's).", "of_which_eV": {"zero-point": -0.05, "spin–orbit": -0.01}, "dissociation_energy_of_ZrOF⁺_into_these_in_ωB97M-V_eV": 5.85}, {"dissociative ionisation": "e⁻ + ZrOF → ZrO + F⁺ + 2 e⁻", "eV": {"ωB97M-V": 23.71, "PBE0-D3(BJ)": 23.7, "r²SCAN-D4": 23.93, "B2GP-PLYP-D3(BJ)": 23.67, "CCSD(T)": 23.58}, "agreement": "They agree on its sign, and span 0.35 eV (1% of ωB97M-V's).", "of_which_eV": {"zero-point": -0.05, "spin–orbit": -0.01}, "dissociation_energy_of_ZrOF⁺_into_these_in_ωB97M-V_eV": 16.61}, {"dissociative attachment": "e⁻ + ZrOF → ZrO⁻ + F", "eV": {"ωB97M-V": 5.16, "PBE0-D3(BJ)": 5.14, "r²SCAN-D4": 5.33, "B2GP-PLYP-D3(BJ)": 5.23, "CCSD(T)": 5.06}, "agreement": "They agree on its sign, and span 0.27 eV (5% of ωB97M-V's).", "of_which_eV": {"zero-point": -0.06, "spin–orbit": -0.01}, "dissociation_energy_of_ZrOF⁻_into_these_in_ωB97M-V_eV": 6.64}, {"dissociative attachment": "e⁻ + ZrOF → ZrO + F⁻", "eV": {"ωB97M-V": 2.95, "PBE0-D3(BJ)": 3.05, "r²SCAN-D4": 3.12, "B2GP-PLYP-D3(BJ)": 2.95, "CCSD(T)": 2.91}, "agreement": "They agree on its sign, and span 0.21 eV (7% of ωB97M-V's).", "of_which_eV": {"zero-point": -0.05, "spin–orbit": -0.01}, "dissociation_energy_of_ZrOF⁻_into_these_in_ωB97M-V_eV": 4.43}, {"ion pair": "e⁻ + ZrOF → ZrO⁺ + F⁻ + e⁻", "eV": {"ωB97M-V": 9.62, "PBE0-D3(BJ)": 9.76, "r²SCAN-D4": 9.89, "B2GP-PLYP-D3(BJ)": 9.71, "CCSD(T)": 9.8}, "agreement": "They agree on its sign, and span 0.27 eV (3% of ωB97M-V's).", "of_which_eV": {"zero-point": -0.05, "spin–orbit": 0.0}}]}], "notes": ["In ωB97M-V the lowest dissociative ionisation here is e⁻ + ZrOF → ZrO⁺ + F + 2 e⁻, at 12.96 eV. It's the lowest in the other methods too.", "In ωB97M-V the lowest dissociative attachment here is e⁻ + ZrOF → ZrO + F⁻, at 2.95 eV. It's the lowest in the other methods too."]}, "structures": [{"species": "ZrOF", "spin": "doublet", "⟨S²⟩_in_ωB97M-V": 0.75, "starts_relaxed": {"by the learned potential": 8, "by DFT": 5}, "in_ωB97X-D3(BJ)": {"parts": [{"part": "Zr", "count": 1, "Hirshfeld_charge_e": 0.76, "Hirshfeld_spin": 0.99}, {"part": "O", "count": 1, "distances_Å": {"Zr–O": 1.724}, "Hirshfeld_charge_e": -0.47, "Hirshfeld_spin": 0.0}, {"part": "F", "count": 1, "distances_Å": {"Zr–F": 1.92}, "Hirshfeld_charge_e": -0.29, "Hirshfeld_spin": 0.01}], "angles_degrees": {"F–Zr–O": [110]}, "zero_point_energy_eV": 0.116, "harmonic_wavenumbers_cm⁻¹": "224 644 1003", "atoms_Å": "Zr 0.000 0.000 0.000; O 1.606 0.466 -0.418; F -1.223 0.646 -1.331"}}, {"species": "ZrOF⁺", "spin": "singlet", "starts_relaxed": {"by the learned potential": 24, "by DFT": 8}, "in_ωB97X-D3(BJ)": {"parts": [{"part": "Zr", "count": 1, "Hirshfeld_charge_e": 1.54}, {"part": "O", "count": 1, "distances_Å": {"Zr–O": 1.682}, "Hirshfeld_charge_e": -0.33}, {"part": "F", "count": 1, "distances_Å": {"Zr–F": 1.865}, "Hirshfeld_charge_e": -0.2}], "angles_degrees": {"F–Zr–O": [107]}, "zero_point_energy_eV": 0.128, "harmonic_wavenumbers_cm⁻¹": "251 729 1082", "atoms_Å": "Zr 0.000 0.000 0.000; O 1.538 0.481 -0.485; F -1.187 0.561 -1.324"}}, {"species": "ZrOF⁻", "spin": "singlet", "spins_relaxed": ["singlet", "triplet"], "electronic_energies_of_other_low_spins_over_this_one_eV": {"triplet": {"ωB97M-V": 0.56, "PBE0-D3(BJ)": 0.3, "r²SCAN-D4": 0.29, "B2GP-PLYP-D3(BJ)": 0.55}}, "starts_relaxed": {"by the learned potential": 40, "by DFT": 16}, "in_ωB97X-D3(BJ)": {"parts": [{"part": "Zr", "count": 1, "Hirshfeld_charge_e": -0.09}, {"part": "O", "count": 1, "distances_Å": {"Zr–O": 1.756}, "Hirshfeld_charge_e": -0.56}, {"part": "F", "count": 1, "distances_Å": {"Zr–F": 1.962}, "Hirshfeld_charge_e": -0.35}], "angles_degrees": {"F–Zr–O": [110]}, "zero_point_energy_eV": 0.106, "harmonic_wavenumbers_cm⁻¹": "208 572 935", "atoms_Å": "Zr 0.000 0.000 0.000; O 1.611 0.507 -0.480; F -1.320 0.582 -1.329"}}], "notes_on_the_results": {"doubts": ["The methods disagree on the spin of ZrF: the quartet is lower in PBE0-D3(BJ) and r²SCAN-D4, by up to 0.18 eV. The relaxed ZrF is taken as the doublet in every method.", "In the reference determinant of B2GP-PLYP-D3(BJ), ZrF is a mixture of spins (⟨S²⟩ is 0.92, against 0.75 for a pure doublet), which makes B2GP-PLYP-D3(BJ) less sure.", "In the reference determinant of B2GP-PLYP-D3(BJ), ZrF⁻ is a mixture of spins (⟨S²⟩ is 2.21, against 2.00 for a pure triplet), which makes B2GP-PLYP-D3(BJ) less sure.", "The methods disagree on the spin of ZrO: the triplet is lower in PBE0-D3(BJ) and r²SCAN-D4, by up to 0.09 eV. The relaxed ZrO is taken as the singlet in every method.", "In ωB97M-V, ZrO is a mixture of spins (⟨S²⟩ is 0.49, against 0.00 for a pure singlet), and no energy is corrected for that."]}, "run_times": ["search over shapes, conformers and spins, with the learned potential OrbMol-v2, 2 runs (2 to 3 atoms): 12 to 13 s each on 4 vCPUs (AMD EPYC).", "ωB97X-D3(BJ) relaxations of a neutral species, with its vibrations, and its single points in four functionals and with spin–orbit coupling, and its ions at that structure, its Hartree–Fock orbitals and its dipole in small fields, in PySCF, 5 runs (1 to 3 atoms): 14 to 328 s each on 4 vCPUs (AMD EPYC, Intel Xeon).", "CCSD(T) in a quadruple-zeta basis, in PySCF, 3 runs (3 atoms): 35 to 124 s each on 8 vCPUs (AMD EPYC, Intel Xeon).", "search over the ions' shapes, conformers and spins, with the learned potential OrbMol-v2 (3 atoms): 19 s on 4 vCPUs (AMD EPYC).", "ωB97X-D3(BJ) relaxations of a cation, with its vibrations, and its single points in four functionals and with spin–orbit coupling, in PySCF, 5 runs (1 to 3 atoms): 7 to 148 s each on 4 vCPUs (AMD EPYC, Intel Xeon).", "ωB97X-D3(BJ) relaxations of an anion, with its vibrations, and its single points in four functionals and with spin–orbit coupling, in PySCF, 5 runs (1 to 3 atoms): 10 to 296 s each on 4 vCPUs (AMD EPYC, Intel Xeon).", "CCSD(T) in a quadruple-zeta basis, in PySCF, 12 runs (1 to 2 atoms): 5 to 180 s each on 4 vCPUs (AMD EPYC, Intel Xeon)."]}